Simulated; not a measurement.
{"fragment": "Zn(C2H5)2", "formula": "ZnC4H10", "covered_by": "acac*, 3 in the cell, or 1.9 a nm²", "abbreviations": {"acac": "acetylacetonate, C5H7O2"}, "face": "Rh(111)", "about": "Part of a network of reactions for the thermal atomic layer deposition of Rh on itself. The slab was cut from the crystal at rev-vdW-DF2's lattice (a = 3.811 Å), and is 6.6 Å thick, with its lowest 50% of atoms held. In rev-vdW-DF2's tests of this slab with Cl, CO and an adatom, a finer k-mesh than the energies' moved an energy of adsorption by up to 0.01 eV (0.6%), a wider cell (where the site was the same) by 0.04 eV (2.1%), and more held layers by 0.06 eV (3.0%), where the percentages are of those energies' mean size. The clean slab has no moment in rev-vdW-DF2, but r²SCAN+rVV10 has a magnetic state that is 3 meV an atom lower, which isn't used.", "method": "Plane-wave PAW DFT in our DFT code. rev-vdW-DF2 made the structures and vibrations, from starts that learned potentials proposed, and r²SCAN+rVV10, optB88-vdW and RPBE are single points on those structures. optB88-vdW is close kin to rev-vdW-DF2, so their agreement shows little. RPBE has no dispersion, so it binds large fragments too weakly, to the slab and to each other. A star marks what is adsorbed. Energies are electronic, with no zero-point energy unless they say so. PET-MAD ran with D3 dispersion. The slab is Rh100, with its lowest 50 atoms held, in a cell of 1.57 nm² by 27.5 Å, with a dipole correction. Its k-mesh is 2×2 shifted for structures and 3×3 for energies, which are extrapolated from a Gaussian smearing of 0.2 eV. Each energy had a search for lower electronic states. rev-vdW-DF2's also tested for a magnet, and the other methods have spin only where it found one. In a bond or a structure the slab's atoms are marked (s) and the layer's (l), and z is from the slab's highest atom under the layer alone. Atoms count as bonded within 1.22 times the sum of their covalent radii plus 0.1 Å, and hollows of different stacking aren't told apart. Wavenumbers are with the slab held still, so by the reduced mass the stretch of a bond to one of its atoms is too low, by up to about half where that atom is much the lighter. The layer is held still too, so the stretch of a heavy atom's bond to one of its light atoms can be several times too low. The layer's copies are spectators, and whatever the equation names is added to them. Every structure has that same count, which stay whole on the slab but are arranged anew, and its energy is taken against the layer alone, as its own search arranged it, which needn't be the lowest way. What is added can squeeze the spectators into the rest of a small cell, which can cost more than on a wide face at this coverage. Only a metal atom that is added, bare or in a complex, may bond to spectators, and not if one of its ligands is their like. Any other bond to one counts as another species, and so as another step. Whether such a layer would form, or last at a process's temperature, isn't tested here.", "the_layer_alone_in_rev-vdW-DF2": {"copies_by_their_bonds": {"C to 1 Rh (×3); O to 1 Rh; O to 2 Rh": 3}}, "known_errors": ["Against 9 binding energies of H, O and small molecules on Ru, Rh and Ir, derived from measurements, the mean absolute error was 0.33 eV (29% of the mean size) in rev-vdW-DF2, 0.49 (43%) in r²SCAN+rVV10, 0.33 (29%) in optB88-vdW and 0.29 (25%) in RPBE. In rev-vdW-DF2, all of them were too strong. RPBE's error is mostly that of NH₃ and two alkanes, which it binds too weakly or not at all. In rev-vdW-DF2, 7 differences between them of over 0.2 eV (0.61 on average) were 25% off, and 100% had the right sign. So rev-vdW-DF2 missed our pass mark (0.2 eV and 25%, with differences under 50% off and 85% right in sign). Trends between faces are barely tested. No measured case had a halogen, a precursor or a large ligand, or was on Mo or a compound.", "In all 26 whole reactions that were checked against tabulated enthalpies (of metal halides, carbonyls and RuO₄), all four methods put the way from the gaseous precursor to the film too far uphill, by a mean 1.6 to 1.9 eV a molecule (47% to 57% of the mean size). Their spread doesn't show this error, and how it's shared among the steps is unknown.", "That check is of clean faces. Among spectators only two values were checked, water's binding among O on Ru and CO's barrier to burning among O on Rh (with 0.44 of a layer, against the measured 0.5), and the mean absolute error was 0.18 eV (20% of the mean size) in rev-vdW-DF2, 0.33 (37%) in r²SCAN+rVV10, 0.18 (21%) in optB88-vdW and 0.27 (30%) in RPBE. These are too few for a pass.", "A lower arrangement may exist. A fragment that is no step's reactant has seldom had such a start.", "Of 161 random states and tops on covered faces, a search twice as long from another seed found one lower by over 0.1 eV for 29 (18%), by 1.12 eV at most, and only a higher one for 25. It found one for 1 of the 2 that had none.", "In 14 random cases with no spin in the narrower cells, VASP's r²SCAN+rVV10 gave the saddles' heights over their two ends within 0.008 eV of this program's on average (1.0% of their mean size), and 0.04 eV at worst."], "search": "The learned potential PET-MAD relaxed 56 starts, and then 32 changes to the lowest. The starts brought the free molecule down onto the layer or into a hole in it, or took its poses from the clean face, so a lower form may lie behind a barrier. Some were set aside, as it broke up (14 starts). Another learned potential relaxed the lowest again. DFT relaxed 5 of the proposed structures.", "reaction": "Zn(C2H5)2(g) → Zn(C2H5)2*", "its_energy_eV": {"covered": {"rev-vdW-DF2": -0.42, "r²SCAN+rVV10": -0.53, "optB88-vdW": -0.58, "RPBE": 0.34, "range": "0.92 eV, 197% of their mean size (0.16 eV without RPBE)", "signs": "differ, but only by RPBE's"}}, "entrance": "PET-MAD pressed the molecule through the layer onto the slab and lifted it off in several ways, and DFT relaxed only the highest point of the lowest one or two, with the height of its centre held and springs that keep its bonds from stretching far, which can raise it. A point whose layer then moved by over 0.8 Å is passed over, so the easiest way in may be lower. It lay 5.0 Å from the slab, and at -0.18 eV against the free molecule in rev-vdW-DF2. So no clear barrier over the gas was seen, but the potential may hide one further in. The layer moved by up to 0.3 Å in that relaxation, so a point further in may lie higher.", "in_rev-vdW-DF2": {"bonded": "it lies clear of the slab", "bonds_to_the_slab_Å": "none, and the nearest contact is 4.01 Å", "own_bonds_Å": {"Zn1–C2": 1.95, "C2–C5": 1.54, "Zn1–C9": 1.96, "C9–C12": 1.53}, "bader_charge_e": 0.01, "bader_charges_e": {"Zn1": 0.73, "C2": -0.29, "C5": 0.04, "C9": -0.29, "C12": 0.04}, "work_function_eV": {"the_layer_alone": 4.37, "with_it": 4.52}, "wavenumbers_cm-1": "30 34 44 52 67 74 89 117 133 201 212 249 272 463 554 612 633 907 910 938 940 985 995 1164 1171 1219 1220 1362 1365 1406 1408 1445 1446 1454 1455 2906 2907 2913 2924 2946 2958 2961 2965 2988 2989", "to_the_nearest_spectators_Å": ["H6–H(l) 2.46", "Zn1–C(l) 3.12", "Zn1–O(l) 3.30"], "structure_Å": "Zn1 0.00 0.00 4.91; C2 0.53 -1.88 4.90; H3 0.63 -2.17 3.84; H4 -0.29 -2.50 5.31; C5 1.84 -2.17 5.64; H6 2.11 -3.25 5.60; H7 1.79 -1.90 6.71; H8 2.69 -1.62 5.21; C9 -0.35 1.92 4.98; H10 -0.61 2.24 3.95; H11 0.62 2.40 5.20; C12 -1.40 2.42 5.98; H13 -2.40 2.01 5.77; H14 -1.15 2.14 7.01; H15 -1.51 3.52 5.96; H(l) 1.35 -4.72 3.78; C(l) 2.27 0.60 2.85; O(l) -1.32 -0.46 1.93"}, "notes": ["On the clean face it relaxed to Zn(C2H5)* + C2H5*.", "Some of the clean face's values are from a cell of another width."], "doubts": ["Some of these results are doubtful; see the notes after them."], "notes_on_the_results": {"doubts": ["In rev-vdW-DF2 4 of 5 starts of Zn(C2H5)2* didn't stay as they were. The lowest of those became Zn(C2H5)* + C2H5*, 1.55 eV below the given state, which may be short-lived.", "On PET-MAD 14 of 56 starts of Zn(C2H5)2* broke up, so it may split where it reaches the slab, as most of those starts put it in a ready hole in the layer. Its state is only the lowest that stayed whole."]}, "run_times": ["a search for a fragment's layers with the learned potential PET-MAD (226 atoms): 5,466 s on 16 vCPUs (AMD EPYC).", "anneals by molecular dynamics, and relaxations with a learned potential, and not DFT (142 atoms): 129 s on one shared H100.", "relaxations with a learned potential, and not DFT, 2 runs (142 to 157 atoms): 2 to 3 s each on one shared H100.", "rev-vdW-DF2 relaxation of a slab in our DFT code, 9 runs (142 to 157 atoms): 173 to 1,577 s each on 16 vCPUs (AMD EPYC, Intel Xeon).", "a run of our DFT code that needed more memory, 4 runs (142 to 157 atoms): 418 to 984 s each on 16 vCPUs (AMD EPYC, Intel Xeon).", "rev-vdW-DF2 single point on a slab in our DFT code, with a search for lower electronic states, 4 runs (142 to 157 atoms): 484 to 669 s each on 32 vCPUs (AMD EPYC, Intel Xeon).", "a search for a fragment's poses with the learned potential PET-MAD (115 atoms): 2,335 s on 16 vCPUs (AMD EPYC).", "a search for a fragment's poses among spectators with the learned potential PET-MAD (157 atoms): 2,374 s on 16 vCPUs (AMD EPYC).", "r²SCAN+rVV10 single point on a slab in our DFT code, with a search for lower electronic states, 4 runs (142 to 157 atoms): 401 to 579 s each on 16 vCPUs (AMD EPYC).", "optB88-vdW single point on a slab in our DFT code, with a search for lower electronic states, 4 runs (142 to 157 atoms): 140 to 194 s each on 16 vCPUs (AMD EPYC).", "RPBE single point on a slab in our DFT code, with a search for lower electronic states, 4 runs (142 to 157 atoms): 98 to 476 s each on 16 vCPUs (AMD EPYC, Intel Xeon).", "rev-vdW-DF2 single point on a slab in our DFT code, with a search for lower electronic states, 2 runs (142 atoms): 120 to 180 s each on 16 vCPUs (Intel Xeon).", "rev-vdW-DF2 force constants of an adsorbate by finite differences in our DFT code, 3 runs (157 atoms): 1,281 to 1,800 s each on 16 vCPUs (AMD EPYC).", "rev-vdW-DF2 relaxation with a molecule's height held in our DFT code, with the learned potential PET-MAD choosing the steps, 2 runs (157 atoms): 255 to 401 s each on 16 vCPUs (AMD EPYC)."]}